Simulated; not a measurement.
{"formula": "La2AgCuO2S2", "space_group": "P-4m2", "property": "piezoelectric response", "method": {"name": "r²SCAN, from the Berry phases and stresses of strained cells, the Born charges and the vibrations at Γ, at 0 K", "program": "dft", "known_error": "In our tests of r²SCAN on three crystals like wurtzite, d₃₃ was 2 to 20% from the measured one, and a soft crystal's coefficients, or those whose electrons' and atoms' parts largely cancel, can be much further off."}, "notes": ["The remaining notes are on the crystal's structure and ground state.", "r²SCAN binds monovalent Cu in oxides too weakly against divalent Cu and the metal, by about 0.1 eV for each Cu atom in our test against measurement. So it makes Cu₂O unstable against CuO and Cu, though the real one is stable.", "r²SCAN puts Cu's and Ag's filled d levels too high, so such a compound's gap is typically 0.6 to 1.1 eV too narrow, and can close."], "values": {"largest_longitudinal_e_C_per_m2": null, "largest_longitudinal_d_pC_per_N": null, "largest_shear_d_pC_per_N": null, "size_of_hydrostatic_d_pC_per_N": null, "largest_longitudinal_g_mV_m_per_N": null, "largest_thickness_coupling_k2_percent": null, "largest_shear_thickness_coupling_k2_percent": null, "largest_clamped_film_e31f_C_per_m2": null, "largest_harvesting_figure_GPa": null, "e_C_per_m2": null, "d_pC_per_N": null}, "structure": {"cell": {"a": 4.03, "c": 8.827}, "sites": [["Ag", "1a", 0, 0, 0], ["La", "2g", 0, 0.5, 0.3586], ["Cu", "1b", 0.5, 0.5, 0], ["O", "1c", 0.5, 0.5, 0.5], ["O", "1d", 0, 0, 0.5], ["S", "2g", 0, 0.5, 0.8224]], "relaxed_in": "r²SCAN", "starting_structure": "a calculated one from the Open Quantum Materials Database"}, "ground_state": {"method": "r²SCAN", "program": "dft", "energy_above_hull_meV_per_atom": 33, "magnetic_order": "none"}, "notes_on_the_results": {"notes": ["No reliable coefficients were found. A vibration at Γ is imaginary, at 60i cm⁻¹, so in r²SCAN the crystal would distort, unless zero-point motion or heat holds it. The response to a strain is given only at a minimum. That vibration's kinetic energy is 39% S, 27% Cu and 23% Ag. Moving the atoms along the vibration at 60i cm⁻¹ would lower the space group to Pm or C2, or further, depending on how its components are combined."]}, "run_times": {"this_property": ["r²SCAN DFPT Γ-point phonons, permittivity and Born charges with their ground state (8 atoms, 100 k-points, further k-points of its own for the field's response): 30 s on 16 vCPUs (AMD EPYC)."]}}